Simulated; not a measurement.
{"formula": "CeAgTeSe", "space_group": "R-3m", "property": "band gap", "method": {"name": "HSE06, without phonons or spin–orbit coupling", "program": "dft", "known_error": "We have no test on such magnets, and in our tests on 44 magnetic insulators of 3d metals HSE06 missed the measured gap by 0.7 eV on average."}, "notes": ["Whether the gap is direct is judged in the zone of the magnetic cell, which is twice as large as the crystal's primitive cell and folds its bands.", "Spin–orbit coupling, which is left out, splits a partly filled f shell, and may change this gap markedly.", "The remaining notes are on the crystal's structure and ground state.", "r²SCAN leaves the 4f electron of trivalent Ce at the Fermi level, which can make an insulator a metal. A partly filled 4f shell has several states in r²SCAN, and a calculation can end in one that is up to 0.1 eV per atom above the lowest.", "r²SCAN+rVV10 can choose the wrong magnetic order, or give one to a crystal that really has none."], "caution": "The crystal's structure or ground state is in some doubt; see the notes after the results.", "values": {"band_gap_eV": 2.23, "gap_type": "indirect", "least_direct_gap_eV": 2.42, "band_gap_with_spin_orbit_eV": null}, "structure": {"cell": {"a": 4.735, "c": 35.374}, "sites": [["Ag", "6c", 0, 0, 0.1938], ["Ce", "6c", 0, 0, 0.3897], ["Te", "6c", 0, 0, 0.1128], ["Se", "6c", 0, 0, 0.303]], "relaxed_in": "r²SCAN+rVV10", "starting_structure": "a calculated one from the Alexandria database"}, "ground_state": {"method": "r²SCAN+rVV10", "program": "dft", "energy_above_hull_meV_per_atom": 46, "band_gap_eV": 0.82, "band_gap_with_spin_orbit_eV": 0.74, "magnetic_order": "antiferromagnetic", "kind_of_order_is_decided_in_this_method": false}, "notes_on_the_results": {"notes": ["HSE06 with spin–orbit coupling isn't set up here for magnets. The change that the coupling makes in r²SCAN+rVV10 would leave a gap of 2.15 eV, but what it does to this partly filled shell there needn't hold in HSE06.", "The remaining notes are on the crystal's structure and ground state.", "The magnetic order is undecided, since the lowest states are too close to rank with confidence."]}, "run_times": {"this_property": ["HSE06 single point with band energies, with its SCF unconverged, 2 runs (16 atoms, 18 k-points, bands at 9 k-points, spin-polarised): 2.6 to 5.8 min each on 16 vCPUs.", "PBEsol+U single point, 2 runs (16 atoms, 9 k-points, spin-polarised): 30 s to 8.8 min each on 4 vCPUs (Intel Xeon).", "PBEsol+U search for the lowest filling of the orbitals (16 atoms, 9 k-points, spin-polarised, light settings): 7.5 min on 4 vCPUs (Intel Xeon).", "HSE06 single point with band energies (16 atoms, 18 k-points, bands at 9 k-points, spin-polarised): 9.2 min on 16 vCPUs (Intel Xeon).", "Together these used 5.8 vCPU-hours."]}}